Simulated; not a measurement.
{"formula": "Mg3BiN", "space_group": "Pm-3m", "property": "Seebeck coefficient against doping and temperature", "of": {"carriers": "holes"}, "method": {"name": "Boltzmann equation at a constant relaxation time, on r²SCAN's bands with spin–orbit coupling", "program": "The DFT code and BoltzTraP2 26.3.1", "known_error": "In our tests on 18 doped crystals with gaps under 1 eV in r²SCAN, it missed 76 measured coefficients by 24 μV/K in the median, and nine in ten by under 100."}, "notes": ["BoltzTraP2 interpolated the bands from 109 k-points that symmetry leaves distinct, and misses further points near the edges by about 1 meV.", "Each mass is that of one parabolic band with as many holes and the same conductivity or Seebeck coefficient. Those are of the holes alone, and count the undoped crystal's own among them.", "While one sign of carrier conducts, the coefficient depends on how the relaxation time changes with energy, and not on its length. The second set of values has scattering in proportion to the density of states, which in doped crystals missed measurements by more, nearly always falling short, and sometimes had the wrong sign.", "Doping only moves the Fermi level in the static crystal's bands, which is crude at 10²¹ per cm³. Phonon drag and polarons are left out, and whether the crystal can be so doped or so heated isn't calculated.", "The remaining notes are on the crystal's structure and ground state.", "Without spin–orbit coupling, the gap in r²SCAN of a compound of Pb, Bi or Po can be far wider than the real one, as it is in PbTe and Bi₂Te₃.", "With spin–orbit coupling a gap in r²SCAN is usually too narrow, so it needn't be nearer the real one than the gap without."], "caution": "Some of these results are doubtful; see the notes after them.", "values": {"net_doping_per_cm3": [1e+18, 1e+19, 1e+20, 1e+21], "seebeck_coefficient_microvolt_per_K": {"300 K": [385, 196, 64, null], "600 K": [480, 287, 121, 48], "900 K": [296, 343, 170, 76]}, "seebeck_coefficient_with_scattering_by_density_of_states_microvolt_per_K": {"300 K": [327, 144, 26, null], "600 K": [416, 224, 63, -7], "900 K": [260, 273, 99, -4]}, "conductivity_over_relaxation_time_1e18_per_ohm_m_s": {"300 K": [0.12, 1.1, 8.8, null], "600 K": [0.098, 0.96, 8.1, 44], "900 K": [0.13, 0.83, 7.2, 43]}, "undoped_seebeck_coefficient_microvolt_per_K": {"600 K": -68, "900 K": -87}, "undoped_seebeck_coefficient_with_scattering_by_density_of_states_microvolt_per_K": {"600 K": -45, "900 K": -62}, "undoped_conductivity_over_relaxation_time_1e18_per_ohm_m_s": {"600 K": 0.0056, "900 K": 0.099}, "undoped_carriers_of_each_sign_per_cm3": {"600 K": 2.6e+16, "900 K": 5.2e+17}, "fermi_level_below_the_valence_band_top_eV": {"300 K": [-0.05, 0.02, 0.15, null], "600 K": [-0.16, -0.04, 0.13, 0.49], "900 K": [-0.29, -0.12, 0.1, 0.46]}, "conductivity_mass_in_electron_masses": {"300 K": [0.24, 0.25, 0.32, null], "600 K": [0.29, 0.29, 0.35, 0.64], "900 K": [0.34, 0.34, 0.39, 0.65]}, "seebeck_mass_in_electron_masses": {"300 K": [0.43, 0.43, 0.47, null], "600 K": [0.45, 0.46, 0.49, 0.81], "900 K": [0.49, 0.49, 0.53, 0.88]}, "highest_power_factor_over_relaxation_time_1e10_W_per_m_K2_s": {"300 K": 4.7, "600 K": 12, "900 K": 25}, "doping_at_that_power_factor_per_cm3": {"300 K": 2e+19, "600 K": 7e+19, "900 K": 1e+21}, "seebeck_coefficient_at_that_power_factor_microvolt_per_K": {"300 K": 140, "600 K": 144, "900 K": 76}, "with_a_coefficient_of_at_least_100_microvolt_per_K": {"highest_power_factor_over_relaxation_time_1e10_W_per_m_K2_s": {"900 K": 21}, "doping_at_that_power_factor_per_cm3": {"900 K": 2e+20}, "seebeck_coefficient_at_that_power_factor_microvolt_per_K": {"900 K": 131}}, "gap_of_these_bands_eV": 0.71}, "structure": {"cell": {"a": 4.396}, "sites": [["Mg", "3c", 0, 0.5, 0.5], ["Bi", "1a", 0, 0, 0], ["N", "1b", 0.5, 0.5, 0.5]], "relaxed_in": "r²SCAN", "starting_structure": "a calculated one from the Open Quantum Materials Database"}, "ground_state": {"method": "r²SCAN", "program": "dft", "energy_above_hull_meV_per_atom": 0, "magnetic_order": "none"}, "notes_on_the_results": {"notes": ["The undoped crystal's own electrons and holes change the coefficient by 10 μV/K or more up to 10¹⁸ per cm³ at 900 K, and the second set's often at heavier doping and lower temperature too. Those values hang on the gap, and on giving electrons and holes the same relaxation time. r²SCAN usually makes a gap too narrow. HSE06 gives these bands a gap of 0.80 eV.", "The bands have a gap of 0.71 eV, against a gap of 1.12 eV without spin–orbit coupling.", "Within 0.3 eV of their top, the valence bands have maxima at Γ (one valley, shared by 2 bands).", "The undoped values hang on the gap, and the coefficient above all on the assumption that electrons and holes have the same relaxation time. At 600 K they hold only for a perfect crystal, since a real one's defects can outnumber so few carriers. At 300 K the gap is too wide for the sums to give them.", "A null Seebeck coefficient at one doping is where the Fermi level would lie over 0.5 eV beyond the gap, which wasn't calculated.", "The highest power factor is sought among the dopings of 10¹⁷ to 10²¹ per cm³ that give the coefficient the carriers' own sign, and leave the Fermi level within 0.5 eV of the gap. At 900 K it is still rising at one of those limits. At 900 K its coefficient is under 100 μV/K in size, so the carriers' own conduction of heat would leave a poor thermoelectric."]}, "run_times": {"this_property": ["r²SCAN+SOC single point with band energies, 4 runs (5 atoms, 108 k-points): from 6 s (bands at 28 k-points) to 9 s (bands at 32 k-points) on 4 vCPUs (AMD EPYC), summing to 29 s.", "BoltzTraP2, band interpolation and Boltzmann transport (5 atoms, 5 bands, 109 irreducible k-points): 12 s on 4 vCPUs (Intel Xeon).", "BoltzTraP2, band interpolation and search for valleys (5 atoms, 5 bands, 109 irreducible k-points): 12 s on 4 vCPUs (Intel Xeon).", "Together these used 3.5 vCPU-minutes."]}}